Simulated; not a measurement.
{"formula": "LaAgNb2O7", "space_group": "I-4m2", "property": "dielectric response", "method": {"name": "r²SCAN perturbation theory, at 0 K", "program": "dft", "known_error": "In our tests against measurements, in r²SCAN, electronic permittivities under 5, in transition metals' compounds, were typically 10% off (4 crystals), and static ones over 40 were from 6 to 130% too high, the largest worst (8, mostly measured at room temperature)."}, "notes": ["The indices and the reflectance, at normal incidence, hold well below the gap and above the vibrations, and the polarisability is by Clausius and Mossotti's relation. A single permittivity is a mean over directions, and the single index and the reflectance follow from the mean electronic permittivity. The principal indices are listed lowest first, and the birefringence is their spread.", "Tensors have x along a and y in the plane of a and b, and a Born tensor is that of the atom at its site's listed position, with a row for each direction of the field. An element's sites are numbered in the structure's order.", "The listed frequencies are harmonic, at Γ and transverse, with each degenerate set given once. Stability away from Γ wasn't calculated.", "The static permittivity is for a cell that keeps its shape, so it leaves out any part from a piezoelectric strain.", "The remaining notes are on the crystal's structure and ground state.", "r²SCAN puts Cu's and Ag's filled d levels too high, so such a compound's gap is typically 0.8 to 1.5 eV too narrow, and can close."], "structure": {"cell": {"a": 3.888, "c": 21.438}, "sites": [["Ag", "2a", 0, 0, 0], ["La", "2c", 0, 0.5, 0.25], ["Nb", "4f", 0, 0.5, 0.6441], ["O", "2d", 0, 0.5, 0.75], ["O", "4e", 0, 0, 0.1633], ["O", "4e", 0, 0, 0.3354], ["O", "4f", 0, 0.5, 0.5609]], "relaxed_in": "r²SCAN", "starting_structure": "a calculated one from the Materials Project"}, "values": {"static_permittivity": 69.3, "electronic_permittivity": 4.73, "ionic_permittivity": 64.5, "refractive_index": 2.18, "principal_refractive_indices": [2.172, 2.172, 2.184], "birefringence": 0.012, "reflectance_below_the_gap": 0.137, "electronic_polarisability_Å3_per_formula_unit": 21.5, "static_permittivity_tensor": [[97.0, 0, 0], [0, 97.0, 0], [0, 0, 13.9]], "electronic_permittivity_tensor": [[4.72, 0, 0], [0, 4.72, 0], [0, 0, 4.77]], "born_charges_e": [{"site": "Ag", "mean": 1.31, "tensor": [[1.15, 0, 0], [0, 1.15, 0], [0, 0, 1.63]]}, {"site": "La", "mean": 4.21, "tensor": [[4.45, 0, 0], [0, 4.45, 0], [0, 0, 3.72]]}, {"site": "Nb", "mean": 6.74, "tensor": [[7.27, 0, 0], [0, 7.06, 0], [0, 0, 5.89]]}, {"site": "O1", "mean": -2.97, "tensor": [[-2.72, 0, 0], [0, -2.72, 0], [0, 0, -3.49]]}, {"site": "O2", "mean": -3.04, "tensor": [[-5.63, 0, 0], [0, -1.92, 0], [0, 0, -1.57]]}, {"site": "O3", "mean": -2.99, "tensor": [[-5.47, 0, 0], [0, -1.97, 0], [0, 0, -1.54]]}, {"site": "O4", "mean": -1.97, "tensor": [[-1.39, 0, 0], [0, -0.83, 0], [0, 0, -3.7]]}], "infrared_active_frequencies_cm-1": [43, 68, 92, 104, 155, 174, 182, 186, 241, 268, 304, 401, 504, 591, 605, 817], "permittivity_that_each_adds": [5.52, 30.6, 1.34, 0.43, 20.5, 0.38, 0.13, 1.14, 1.57, 0.05, 0.02, 1.07, 0.26, 0.02, 1.24, 0.22], "other_optical_frequencies_cm-1": [153, 276, 466, 899], "highest_polar_longitudinal_frequency_cm-1": 889}, "ground_state": {"method": "r²SCAN", "program": "dft", "energy_above_hull_meV_per_atom": 54, "magnetic_order": "none"}, "notes_on_the_results": {"notes": ["Of the 64.5 that the ions add to the mean permittivity, 30.6 comes from the vibration at 68 cm⁻¹ (kinetic energy 44% La, 32% O and 17% Nb), 20.5 from that at 155 cm⁻¹ (65% O and 33% Nb) and 5.52 from that at 43 cm⁻¹ (67% Ag and 25% La). The polar vibrations' mean frequency, weighted by what each adds and taken over inverse squares, is 77 cm⁻¹.", "The lowest optical vibration's kinetic energy is 67% Ag and 25% La, and the highest one's 85% O and 15% Nb."]}, "run_times": {"this_property": ["r²SCAN DFPT Γ-point phonons, permittivity and Born charges with their ground state (11 atoms, 100 k-points, further k-points of its own for the field's response): 2.6 min on 4 vCPUs (Intel Xeon Platinum 8488C).", "r²SCAN DFPT Γ-point phonons with their ground state (11 atoms, 400 k-points): 5 s on one H100 GPU.", "Together these used 10 vCPU-minutes and 5 s of an H100."]}}